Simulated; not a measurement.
{"title": "SiH₃CH₃(g) → SiH₃* + CH₃*, at the two atoms of the upper terrace's last dimer (bare Si and bare Si) on otherwise H-covered Si(001)-2×1 with rebonded SB steps", "sort": "dissociative adsorption", "process": "epitaxy on Si from the vapour, or its doping, pretreatment or contamination", "equation": "SiH₃CH₃(g) → SiH₃* + CH₃*", "surface": "H-covered Si(001)-2×1 with rebonded SB steps: a strip of the top layer, three dimers long, that repeats every eight surface spacings. The steps cross its dimer rows, and the lower terrace's first atoms are bonded to their edges. Each dangling bond bears H, except at the reacting site. The site is the two atoms of the upper terrace's last dimer (Si and Si), which are bare. What it costs to uncover a site isn't counted. In the equation, * marks a group on the surface.", "molecules": ["methylsilane"], "series": [{"series": "dissociative adsorption, as the reaction changes (crystal: Si; face: (001)-2×1 with rebonded SB steps; cover of the other sites: H; at the two atoms of the upper terrace's last dimer (bare Si and bare Si))", "what_changes": "the reaction", "here": "SiH₃CH₃(g) → SiH₃* + CH₃*"}, {"series": "dissociative adsorption, as the site changes (reaction: SiH₃CH₃(g) → SiH₃* + CH₃*; crystal: Si; face: (001)-2×1 with rebonded SB steps; cover of the other sites: H)", "what_changes": "the site", "here": "at the two atoms of the upper terrace's last dimer (bare Si and bare Si)"}], "method": {"slab": "The slab has 7 atomic layers, and was built at the bulk's r²SCAN+rVV10 lattice constants. Its lowest two layers are held, as is the underside's ending of H. The top's reconstruction and cover were chosen, and weren't tested against others. For this record DFT relaxed all but the 128 held atoms of the slab's 294 (Si₂₀₄H₉₀), in a periodic cell of 15.37 by 30.75 Å at 90° (4.73 nm²) that is 25 Å high.", "dft": "Plane-wave PAW DFT in our DFT code, with a cutoff of 510 eV (around which the plane waves fade out), the single k-point (0.25, 0.25), Gaussian smearing of 0.02 eV and a dipole correction. Each gas is one molecule in a box, at the same cutoff. Structures were converged on r²SCAN+rVV10's own forces, to 0.03 eV/Å unless a doubt says otherwise, by our optimiser, in which a learned potential only chooses the next point. Each energy is then a single point with a search for lower electronic states, magnetic ones included. The values in HSE06-D3(BJ), rev-vdW-DF2 and RPBE are such single points on r²SCAN+rVV10's structures, and not those methods' own minima or saddles. RPBE has no dispersion term, so can put a state that dispersion binds, as it does a large adsorbed molecule, far too high.", "search": "Paths were searched with the potential PET-MAD (PET-MAD-S 1.6, learned from r²SCAN without spin), with D3(BJ) added. From 2 choices of reacting atoms it relaxed 107 poses with the bonds half made, tried to climb from 13 of them to saddles, and drove the bonds from 10 other starts, and found 5 paths, repeats included. 4 of the lowest paths were then tried in DFT. The record gives one that runs downhill from the gas if there is one, and otherwise the lowest, preferring those without side reactions. Each saddle has a negative curvature in DFT, and was followed down on both sides. A lower path, or another reaction altogether, may exist. Any barrier between the gas and the path's start wasn't searched for in DFT.", "clusters": "A value “on a cluster” is the slab's in HSE06-D3(BJ), plus the named method's less HSE06-D3(BJ)'s on CH18Si10, which is cut from each structure around the reacting atoms, with H on its 12 cut bonds. A gas is its own cluster. Those runs are our DFT code's, all-electron and scalar-relativistic, with the functionals in x2c-TZVPPall with added diffuse functions, and with no counterpoise correction. CCSD(T) is on restricted Hartree–Fock orbitals, with a frozen core and frozen natural orbitals, in x2c-TZVPPall, and MP2 adds the step to x2c-QZVPPall with diffuse functions, without extrapolating. Whatever the cluster leaves out, such as most of a molecule's binding by dispersion, stays the hybrid's. As a test of the cut, the change from r²SCAN+rVV10 to HSE06-D3(BJ) in the barrier differs by 0.04 eV between cluster and slab, or 3% of that value.", "zero_point_terms": "They are harmonic, from the vibrations of 14 atoms at and around the reacting bonds, with all the others held. Each is for r²SCAN+rVV10's own states, and needn't suit a method whose value is between others."}, "known_errors": ["This sort of step missed our check against measurements. Against 3 measured activation energies of hydrides' and HCl's sticking on Si(001) and Ge(001), with zero-point terms added and the lowest of our mechanisms for each, r²SCAN+rVV10 was off by 0.33 eV on average (98% of their mean size), and too low in each. On the same structures the error was 0.26 eV (77%) in HSE06-D3(BJ), 0.21 eV (62%) in rev-vdW-DF2, 0.19 eV (57%) in RPBE. An apparent activation energy of sticking is only a rough measure of the saddle's energy from the gas.", "In 94 random steps of this kind, a second search with two to four times the tries found a path more than 0.1 eV lower, or one with no barrier, in 6, where barriers averaged 1.0 eV. Six slower ones hadn't ended, and neither search can find a mechanism that wasn't among its routes.", "On our structures, mostly of non-metals, VASP's single points repeated 133 of r²SCAN+rVV10's barriers to 0.008 eV on average (1% of their mean size), and 159 reaction energies to 0.012 eV (1%). A finer k-mesh moved such values by under 0.01 eV on average (under 1%), and by 0.17 eV at most.", "Energies are electronic ones, extrapolated to no smearing, with no zero-point, thermal or entropy terms and no spin–orbit coupling. They hold for this slab and coverage, and the slab's size wasn't varied for this case."], "doubts": ["Some of these results are doubtful; see the notes after them."], "reacting_bonds": {"site_and_mechanism": "SiH₃ goes to a surface Si atom and CH₃ to the other", "bonds_to_form": ["Si295–Si3", "C296–Si4"], "bonds_to_break": ["Si295–C296"]}, "outcome": "One saddle was found on the path.", "values": [{"quantity": "barrier", "definition": "The energy of the saddle less that of the adsorbed complex. The path itself starts 0.10 eV above the latter, and no barrier between those two was calculated.", "eV": {"r²SCAN+rVV10": 1.22, "CCSD(T) on a cluster": 1.43, "HSE06-D3(BJ)": 1.25, "rev-vdW-DF2": 1.2, "RPBE": 1.23, "ωB97M-V on a cluster": 1.35}, "agreement": "The slab's 3 methods with dispersion span 0.05 eV, or 4% of r²SCAN+rVV10's value.", "zero_point_term_to_add_eV": {"r²SCAN+rVV10": -0.06}}, {"quantity": "saddle's energy from the gas", "definition": "The energy of the saddle less that of the reactants apart. It's negative where the saddle lies below the gas's level.", "eV": {"r²SCAN+rVV10": 0.89, "CCSD(T) on a cluster": 1.2, "HSE06-D3(BJ)": 0.81, "rev-vdW-DF2": 0.86, "RPBE": 1.39, "ωB97M-V on a cluster": 0.93}, "agreement": "The slab's 3 methods with dispersion agree on the sign, and span 0.08 eV, or 9% of r²SCAN+rVV10's value. RPBE, without dispersion, has the same sign as r²SCAN+rVV10.", "zero_point_term_to_add_eV": {"r²SCAN+rVV10": -0.04}}, {"quantity": "reverse barrier", "definition": "The energy of the saddle less that of the path's end.", "eV": {"r²SCAN+rVV10": 3.17, "CCSD(T) on a cluster": 3.43, "HSE06-D3(BJ)": 3.21, "rev-vdW-DF2": 2.98, "RPBE": 3.12, "ωB97M-V on a cluster": 3.31}, "agreement": "The slab's 3 methods with dispersion span 0.23 eV, or 7% of r²SCAN+rVV10's value.", "zero_point_term_to_add_eV": {"r²SCAN+rVV10": -0.07}}, {"quantity": "largest rise", "definition": "Each method's own largest rise from one state to a later one, between the reactants and the products, among the states that it calculated. In r²SCAN+rVV10 it's from the adsorbed complex to the saddle.", "eV": {"r²SCAN+rVV10": 1.22, "CCSD(T) on a cluster": 1.43, "HSE06-D3(BJ)": 1.25, "rev-vdW-DF2": 1.2, "RPBE": 1.39, "ωB97M-V on a cluster": 1.35}, "agreement": "The slab's 3 methods with dispersion span 0.05 eV, or 4% of r²SCAN+rVV10's value.", "zero_point_term_to_add_eV": {"r²SCAN+rVV10": -0.06}}, {"quantity": "adsorption energy", "definition": "The energy of the adsorbed complex less that of the reactants apart. It's negative where the gas binds, before it reacts. Only places near the reacting sites were searched.", "eV": {"r²SCAN+rVV10": -0.33, "CCSD(T) on a cluster": -0.23, "HSE06-D3(BJ)": -0.44, "rev-vdW-DF2": -0.34, "RPBE": 0.15, "ωB97M-V on a cluster": -0.42}, "agreement": "The slab's 3 methods with dispersion agree on the sign, and span 0.11 eV, or 33% of r²SCAN+rVV10's value. RPBE, without dispersion, has the opposite sign to r²SCAN+rVV10.", "zero_point_term_to_add_eV": {"r²SCAN+rVV10": 0.02}}, {"quantity": "reaction energy", "definition": "The energy of the path's end less that of the reactants apart. It's negative where the step releases energy. The product is the minimum in which this path ends, and may not be the lowest.", "eV": {"r²SCAN+rVV10": -2.28, "CCSD(T) on a cluster": -2.23, "HSE06-D3(BJ)": -2.4, "rev-vdW-DF2": -2.12, "RPBE": -1.73, "ωB97M-V on a cluster": -2.38}, "agreement": "The slab's 3 methods with dispersion agree on the sign, and span 0.28 eV, or 12% of r²SCAN+rVV10's value. RPBE, without dispersion, has the same sign as r²SCAN+rVV10.", "zero_point_term_to_add_eV": {"r²SCAN+rVV10": 0.03}}], "rate_constants": {"about": "log₁₀ of rates in s⁻¹ over one saddle at one site, by harmonic transition-state theory. Each takes its method's energies, and r²SCAN+rVV10's quantum vibrations of the atoms that the zero-point terms cover, with those under 50 cm⁻¹ raised to that. The spread is that of the methods with dispersion. It isn't the whole error, since tunnelling, other paths, anharmonic motion and the other atoms' entropy are left out. None is given where a barrier is too low for the theory, or from a molecule that the method binds by under 3kT. They haven't been checked against measurements, and aren't rates of growth or etching.", "tables": [{"of": "From the gas over the saddle. It's for a free site and an ideal gas at 1 Torr, and holds while adsorbed molecules mostly desorb again. None is given where they would mostly fill the site.", "rates": [{"celsius": 400, "log10_per_second": {"r²SCAN+rVV10": -5.2, "CCSD(T) on a cluster": -7.6, "HSE06-D3(BJ)": -4.7, "rev-vdW-DF2": -5.0, "RPBE": -9.0, "ωB97M-V on a cluster": -5.5}, "spread_in_decades": 2.9}, {"celsius": 600, "log10_per_second": {"r²SCAN+rVV10": -3.6, "CCSD(T) on a cluster": -5.4, "HSE06-D3(BJ)": -3.2, "rev-vdW-DF2": -3.4, "RPBE": -6.5, "ωB97M-V on a cluster": -3.8}, "spread_in_decades": 2.2}, {"celsius": 800, "log10_per_second": {"r²SCAN+rVV10": -2.5, "CCSD(T) on a cluster": -4.0, "HSE06-D3(BJ)": -2.2, "rev-vdW-DF2": -2.4, "RPBE": -4.9, "ωB97M-V on a cluster": -2.7}, "spread_in_decades": 1.8}, {"celsius": 1000, "log10_per_second": {"r²SCAN+rVV10": -1.8, "CCSD(T) on a cluster": -3.0, "HSE06-D3(BJ)": -1.5, "rev-vdW-DF2": -1.7, "RPBE": -3.7, "ωB97M-V on a cluster": -1.9}, "spread_in_decades": 1.5}]}, {"of": "From the adsorbed complex over the saddle. The molecule can desorb instead, so this doesn't rank gases by how readily they react.", "rates": [{"celsius": 400, "log10_per_second": {"r²SCAN+rVV10": 3.4, "CCSD(T) on a cluster": 1.8, "HSE06-D3(BJ)": 3.2, "rev-vdW-DF2": 3.6, "RPBE": null, "ωB97M-V on a cluster": 2.5}, "spread_in_decades": 1.8}, {"celsius": 600, "log10_per_second": {"r²SCAN+rVV10": 5.4, "CCSD(T) on a cluster": null, "HSE06-D3(BJ)": 5.2, "rev-vdW-DF2": 5.5, "RPBE": null, "ωB97M-V on a cluster": 4.7}}, {"celsius": 800, "log10_per_second": {"r²SCAN+rVV10": 6.7, "CCSD(T) on a cluster": null, "HSE06-D3(BJ)": 6.5, "rev-vdW-DF2": 6.8, "RPBE": null, "ωB97M-V on a cluster": 6.1}}, {"celsius": 1000, "log10_per_second": {"r²SCAN+rVV10": null, "CCSD(T) on a cluster": null, "HSE06-D3(BJ)": 7.4, "rev-vdW-DF2": null, "RPBE": null, "ωB97M-V on a cluster": 7.1}}]}, {"of": "Backwards from the path's end over the saddle.", "rates": [{"celsius": 400, "log10_per_second": {"r²SCAN+rVV10": -10.8, "CCSD(T) on a cluster": -12.8, "HSE06-D3(BJ)": -11.2, "rev-vdW-DF2": -9.4, "RPBE": -10.5, "ωB97M-V on a cluster": -11.9}, "spread_in_decades": 3.4}, {"celsius": 600, "log10_per_second": {"r²SCAN+rVV10": -5.5, "CCSD(T) on a cluster": -7.0, "HSE06-D3(BJ)": -5.8, "rev-vdW-DF2": -4.4, "RPBE": -5.2, "ωB97M-V on a cluster": -6.3}, "spread_in_decades": 2.6}, {"celsius": 800, "log10_per_second": {"r²SCAN+rVV10": -2.2, "CCSD(T) on a cluster": -3.4, "HSE06-D3(BJ)": -2.4, "rev-vdW-DF2": -1.3, "RPBE": -1.9, "ωB97M-V on a cluster": -2.8}, "spread_in_decades": 2.1}, {"celsius": 1000, "log10_per_second": {"r²SCAN+rVV10": 0.2, "CCSD(T) on a cluster": -0.9, "HSE06-D3(BJ)": 0.0, "rev-vdW-DF2": 0.9, "RPBE": 0.4, "ωB97M-V on a cluster": -0.4}, "spread_in_decades": 1.8}]}]}, "notes": ["HSE06-D3(BJ)'s values, and those on a cluster that build on them, are less sure, since the program warned of the saddle and the adsorbed complex (dispersion reference change)."], "states": {"about": "All of these are r²SCAN+rVV10's, unless a key names another method. An atom's number is its place in the cell, and a bonded neighbour is any atom within about 1.3 times the sum of the covalent radii, which at a saddle can be a mere contact. Energies count from the surface before the step, with any arriving gas far away. An imaginary wavenumber is from DFT's curvature along a direction that the optimiser's model gave, so its size is a lower limit. Stiff vibrations are the harmonic ones above 1300 cm⁻¹, of the atoms around the reacting bonds alone. Bader's charges are left out where their basins were doubtful, and on a slab with covalent bonds between like atoms, where their signs can mislead. Löwdin's are on another scale, and are too positive by the electrons that their orbitals miss, as their mean shows. Atoms' moments are Hirshfeld's. A slab's gap and edges are those of the whole thin slab at its k-points, surface states and underside included, so they aren't the material's own. Those points omit Γ, so they can overstate even the slab's gap, and serve only to compare states. Where a molecule has no bound empty level, its LUMO is a state of its box. The dipole is the whole cell's, and is positive where its positive end is on top.", "in_order": [{"state": "the surface before the step", "is": "a minimum", "bonded_neighbours_Å": {"Si3": "Si4 2.25, Si27 2.40, Si31 2.41", "Si4": "Si3 2.25, Si32 2.42, Si28 2.43"}, "loewdin_charges_e": {"Si3": 0.1, "Si4": -0.06, "mean of all atoms": 0.04}, "moments_muB": {"cell": 0.0, "Si4": -0.17, "Si3": 0.15}, "gap_eV": {"r²SCAN+rVV10": 0.88, "HSE06-D3(BJ)": 1.2}, "band_edges_from_the_vacuum_eV": {"r²SCAN+rVV10": {"highest_filled": -4.82, "lowest_empty": -3.94}, "HSE06-D3(BJ)": {"highest_filled": -4.94, "lowest_empty": -3.75}}, "dipole_e_Å": 0.43}, {"state": "the arriving gas", "is": "a molecule of SiCH₆", "lengths_Å": {"Si295–C296": 1.87}, "stiff_vibrations_per_cm": [1457, 1458, 2216, 2217, 2221, 3039, 3117, 3118], "bonded_neighbours_Å": {"Si295": "H302 1.48, H301 1.48, H300 1.48, C296 1.87", "C296": "H298 1.09, H299 1.09, H297 1.09, Si295 1.87"}, "loewdin_charges_e": {"Si295": 0.74, "C296": -0.77, "mean of all atoms": 0.04}, "homo_lumo_gap_eV": {"r²SCAN+rVV10": 8.06, "HSE06-D3(BJ)": 8.33}}, {"state": "the adsorbed complex", "is": "a minimum off the path, the lowest that was found with the gas whole, which may lie at another site", "energy_eV": -0.33, "lengths_Å": {"Si295–C296": 1.85, "H301–Si3": 1.84, "Si295–Si3": 3.11}, "stiff_vibrations_per_cm": [1438, 1442, 1821, 2231, 2266, 3028, 3103, 3122], "bonded_neighbours_Å": {"Si3": "H301 1.84, Si4 2.36, Si27 2.43, Si31 2.46", "Si295": "H302 1.48, H300 1.48, H301 1.55, C296 1.85", "C296": "H297 1.09, H299 1.09, H298 1.09, Si295 1.85", "H301": "Si295 1.55, Si3 1.84"}, "loewdin_charges_e": {"Si3": 0.23, "Si295": 0.84, "C296": -0.76, "H301": -0.1, "mean of all atoms": 0.04}, "gap_eV": {"r²SCAN+rVV10": 0.92, "HSE06-D3(BJ)": 1.28}, "dipole_e_Å": 0.83, "other_bonds_since_the_reactants": "Si3–H301 formed"}, {"state": "the path's start", "is": "a minimum", "energy_eV": -0.23, "lengths_Å": {"Si295–Si3": 4.9, "C296–Si4": 3.93, "Si295–C296": 1.87}}, {"state": "the saddle", "is": "a saddle", "energy_eV": 0.89, "lengths_Å": {"Si295–Si3": 2.47, "C296–Si4": 2.66, "Si295–C296": 1.96}, "angles_deg": {"C296–Si295–Si3": 117, "Si295–C296–Si4": 74}, "imaginary_wavenumber_per_cm": 150, "stiff_vibrations_per_cm": [1432, 1435, 1475, 1963, 2117, 2986, 3044, 3121], "bonded_neighbours_Å": {"Si3": "Si4 2.38, Si31 2.45, Si295 2.47, Si27 2.47", "Si4": "Si3 2.38, Si28 2.39, Si32 2.44, Si295 2.83", "Si295": "H301 1.50, H300 1.52, H302 1.60, C296 1.96, Si3 2.47, Si4 2.83", "C296": "H298 1.09, H297 1.09, H299 1.10, Si295 1.96"}, "loewdin_charges_e": {"Si3": -0.01, "Si4": 0.33, "Si295": 0.59, "C296": -0.74, "mean of all atoms": 0.04}, "gap_eV": {"r²SCAN+rVV10": 0.87, "HSE06-D3(BJ)": 1.27}, "dipole_e_Å": 0.32}, {"state": "the path's end", "is": "a minimum", "energy_eV": -2.28, "lengths_Å": {"Si295–Si3": 2.34, "C296–Si4": 1.89, "Si295–C296": 3.84}, "stiff_vibrations_per_cm": [1445, 1448, 2193, 2201, 2207, 3017, 3101, 3105], "bonded_neighbours_Å": {"Si3": "Si295 2.34, Si4 2.43, Si27 2.44, Si31 2.46", "Si4": "C296 1.89, Si3 2.43, Si28 2.44, Si32 2.46", "Si295": "H301 1.49, H300 1.49, H302 1.49, Si3 2.34", "C296": "H297 1.09, H299 1.09, H298 1.09, Si4 1.89"}, "loewdin_charges_e": {"Si3": 0.0, "Si4": 0.39, "Si295": 0.4, "C296": -0.73, "mean of all atoms": 0.04}, "gap_eV": {"r²SCAN+rVV10": 1.42, "HSE06-D3(BJ)": 1.85}, "dipole_e_Å": 0.57}]}, "structures": {"about": "Positions in Å of the reacting groups and the atoms that hold them, with the vacuum along +z. The slab is periodic in its plane, so two bonded atoms may be printed a cell apart. The minima and saddles are r²SCAN+rVV10's.", "the path's start": "Si3 8.41 15.08 14.78; Si4 10.66 15.08 14.56; Si27 7.74 13.10 13.57; Si28 11.49 13.06 13.57; Si31 7.80 17.22 13.82; Si32 11.42 17.25 13.82; Si295 11.42 16.82 18.24; C296 13.02 16.63 17.30; H297 13.00 15.75 16.66; H298 13.22 17.50 16.67; H299 13.86 16.52 17.99; H300 11.14 15.59 19.04; H301 11.49 17.97 19.17; H302 10.27 17.04 17.33", "the saddle": "Si3 8.28 15.09 14.98; Si4 10.63 15.05 14.55; Si27 7.73 13.10 13.62; Si28 11.50 13.05 13.57; Si31 7.81 17.19 13.81; Si32 11.41 17.22 13.76; Si295 9.48 15.65 17.06; C296 11.44 15.52 17.04; H297 11.94 14.61 16.68; H298 11.98 16.41 16.71; H299 11.54 15.45 18.13; H300 9.30 14.22 17.55; H301 9.01 16.39 18.28; H302 9.45 16.96 16.13", "the path's end": "Si3 8.41 15.07 14.90; Si4 10.83 15.07 14.94; Si27 7.75 13.14 13.56; Si28 11.47 13.14 13.57; Si31 7.81 17.18 13.80; Si32 11.41 17.17 13.80; Si295 7.67 15.12 17.12; C296 11.48 15.07 16.71; H297 11.15 14.18 17.24; H298 12.57 15.09 16.71; H299 11.13 15.95 17.25; H300 8.12 13.90 17.85; H301 6.18 15.18 17.18; H302 8.22 16.31 17.81"}, "notes_on_the_results": {"doubts": ["In at least one state a bare dimer is flat, with opposed spins, where the clean face's are buckled. "]}, "run_times": ["relaxations with the learned potential PET-MAD and D3(BJ) (294 atoms): 118 s on 8 vCPUs (AMD EPYC).", "search for the step's paths with the learned potential PET-MAD and D3(BJ) (302 atoms): 6,342 s on 16 vCPUs (AMD EPYC).", "r²SCAN+rVV10 relaxation in our DFT code, with the learned potential PET-MAD choosing the steps, 5 runs (294 to 302 atoms): 231 to 1,525 s each on 16 vCPUs (AMD EPYC).", "a run of our DFT code that needed more memory, 11 runs (294 to 302 atoms): 146 to 10,209 s each on 16 vCPUs (AMD EPYC, Intel Xeon).", "r²SCAN+rVV10 single point in our DFT code, with a search for lower electronic states, 8 runs (294 to 302 atoms): 360 to 1,498 s each on 32 vCPUs (AMD EPYC, AMD EPYC 9755, Intel Xeon).", "r²SCAN+rVV10 relaxation of a molecule in our DFT code, with the learned potential PET-MAD choosing the steps (8 atoms): 19 s on 8 vCPUs (AMD EPYC).", "r²SCAN+rVV10 single point of a molecule in our DFT code, with a search for lower electronic states (8 atoms): 18 s on 8 vCPUs (AMD EPYC).", "r²SCAN+rVV10 search for saddles and their ends in our DFT code, with the learned potential PET-MAD choosing the steps (302 atoms): 31,733 s on 32 vCPUs (Intel Xeon).", "rev-vdW-DF2 single point of a molecule in our DFT code, with a search for lower electronic states (8 atoms): 14 s on 8 vCPUs (AMD EPYC).", "RPBE single point of a molecule in our DFT code, with a search for lower electronic states (8 atoms): 9 s on 8 vCPUs (AMD EPYC).", "HSE06-D3(BJ) single point of a molecule in our DFT code, with a search for lower electronic states (8 atoms): 14 s on 8 vCPUs (AMD EPYC).", "rev-vdW-DF2 single point in our DFT code, with a search for lower electronic states (294 atoms): 308 s on 32 vCPUs (AMD EPYC).", "RPBE single point in our DFT code, with a search for lower electronic states (294 atoms): 599 s on 16 vCPUs (Intel Xeon).", "HSE06-D3(BJ) single point in our DFT code, with a search for lower electronic states (294 atoms): 80 s on one H100.", "rev-vdW-DF2 single points on 3 structures in our DFT code, with a search for lower electronic states (302 atoms): 373 s on 32 vCPUs (AMD EPYC).", "RPBE single points on 3 structures in our DFT code, with a search for lower electronic states (302 atoms): 876 s on 16 vCPUs (AMD EPYC).", "HSE06-D3(BJ) single points on 3 structures in our DFT code, with a search for lower electronic states (302 atoms): 160 s on one H100.", "r²SCAN+rVV10 force constants by finite differences in our DFT code, 4 runs (294 to 302 atoms): 1,394 to 8,537 s each on 16 vCPUs (AMD EPYC, Intel Xeon, Intel Xeon 6975P-C).", "r²SCAN+rVV10 force constants by finite differences in our DFT code (8 atoms): 98 s on 8 vCPUs (AMD EPYC).", "single points of a molecule or a capped cluster in HSE06-D3(BJ), ωB97M-V, r²SCAN+rVV10, in a triple-zeta basis, in our DFT code, 5 runs (8 to 29 atoms): 5 to 92 s each on 8 vCPUs (AMD EPYC, AMD EPYC 9755, Intel Xeon).", "CCSD(T) of a molecule or a capped cluster in a triple-zeta basis, with MP2 in a quadruple-zeta one, in our DFT code, 4 runs (21 to 29 atoms): 117 to 288 s each on 32 vCPUs (AMD EPYC, Intel Xeon).", "CCSD(T) of a molecule or a capped cluster in a triple-zeta basis, with MP2 in a quadruple-zeta one, in our DFT code (8 atoms): 9 s on 8 vCPUs (AMD EPYC)."]}